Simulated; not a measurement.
{"step": "CHOH* → HCO* + H*", "face": "tetragonal WSi₂(112)", "about": "Part of a network of reactions for the thermal atomic layer deposition of WSi2 on itself. The slab was cut from the crystal at rev-vdW-DF2's lattice (a = 3.226, c = 7.858 Å), and is 8.4 Å thick, with its lowest 57% of atoms held and Si outermost. In rev-vdW-DF2 it had the lowest surface energy of 19 endings of 9 low-index faces that aren't polar, each in its smallest cell, at chemical potentials midway between those of the film's equilibria with its two neighbouring solids. In rev-vdW-DF2's tests of this slab with Cl, CO and an adatom, a finer k-mesh than the energies' moved an energy of adsorption by up to 0.005 eV (0.3%), a wider cell (where the site was the same) by 0.04 eV (2.4%), and more held layers by 0.09 eV (5.5%), where the percentages are of those energies' mean size. Its outer atoms shift off their symmetric places, in patterns that lie within 0.02 eV a cell of one another. The film is taken to be this form of the crystal, though it may grow in another, or be amorphous.", "method": "Plane-wave PAW DFT in our DFT code. rev-vdW-DF2 made the structures and vibrations, from starts that learned potentials proposed, and r²SCAN+rVV10, optB88-vdW and RPBE are single points on those structures. optB88-vdW is close kin to rev-vdW-DF2, so their agreement shows little, and RPBE has no dispersion, so it binds large fragments too weakly. A star marks what is adsorbed. Each fragment is alone in its cell on a clean face, where a film that grows is crowded and rough. Energies are electronic, with no zero-point energy unless they say so. The slab is W24Si60, with its lowest 48 atoms held, in a cell of 1.24 nm² by 25 Å, with a dipole correction. Its k-mesh is 2×2 shifted for structures and 3×3 for energies, which are extrapolated from a Gaussian smearing of 0.2 eV. Each energy had a search for lower electronic states. rev-vdW-DF2's also tested for a magnet, and the other methods have spin only where it found one. Wavenumbers are with the slab held still, so by the reduced mass the stretch of a bond to one of its atoms is too low, by up to about half where that atom is much the lighter. Reactants and products are each at their lowest found, and apart, from runs that aren't among those timed here. Atoms count as bonded within 1.22 times the sum of their covalent radii plus 0.1 Å, and hollows of different stacking aren't told apart.", "search": "The learned potential PET-MAD began 18 scans and 40 guesses with the bonds half made, and refined the lowest, which it also tried at 24 other places. Another learned potential climbed from 32 copies of the lowest tops. DFT tried 4 of the lowest paths, and a lower one may exist. Moves between sites and conformers are taken to be faster than the step. One calculator jumped between all these structures, which is the likely cause of any warning on its trajectory's energy.", "known_errors": ["Against 15 barriers of small molecules on Ru, Rh, Ir and NiAl, derived from measurements (three are those of functionals that match molecular beams, one of them RPBE), the mean absolute error was 0.41 eV (46% of the mean size) in rev-vdW-DF2, 0.50 (55%) in r²SCAN+rVV10, 0.35 (39%) in optB88-vdW and 0.16 (18%) in RPBE. On average rev-vdW-DF2 put the 7 from the gas 0.56 eV (77%) too low, the 5 splittings on the surface 0.29 eV (31%) too low and the 3 recombinations 0.28 eV (22%) too high. In rev-vdW-DF2, 29 differences between them of over 0.2 eV (0.87 on average) were 58% off, and 86% had the right sign. So rev-vdW-DF2 missed our pass mark (0.2 eV and 25%, with differences under 50% off and 85% right in sign). RPBE met it. Trends between faces are barely tested. No measured case had a halogen, a precursor or a large ligand, or was on Mo or a silicide.", "A random 162 steps were searched again on PET-MAD alone, about three times as hard and from another seed. In rev-vdW-DF2 its top was over 0.1 eV lower (about 14% of a typical barrier) in 24, and that much higher in 11. Only 10 of the lower ones were converged saddles that lead to the products, and those were at most 0.5 eV lower.", "As a test of the program alone, VASP made r²SCAN+rVV10 single points on the same structures for 1099 steps of smaller fragments without spin. Its barriers differed from our DFT code's by a mean 0.004 eV (0.6% of their mean size), and by at most 0.03."], "outcome": "The top is a saddle that was converged on DFT's forces, with a negative curvature along its mode. DFT relaxations from its two sides gave the structures before and after it. Those could stop at 0.05 eV/Å, so either may be a shelf and no true minimum.", "top_above_the_reactants_eV": {"rev-vdW-DF2": 0.82, "r²SCAN+rVV10": 0.9, "optB88-vdW": 0.83, "RPBE": 0.74, "range": "0.16 eV, 19% of their mean size (0.08 eV without RPBE)"}, "reaction_energy_eV": {"rev-vdW-DF2": -0.66, "r²SCAN+rVV10": -0.69, "optB88-vdW": -0.74, "RPBE": -0.55, "range": "0.19 eV, 29% of their mean size (0.08 eV without RPBE)", "signs": "agree"}, "rates": {"about": "By transition-state theory, at kT/h over the highest in free energy of the top and the two sides, with no tunnelling, diffusion or count of equivalent paths. Where two fragments meet, a constant is per site, and is to be multiplied by both coverages. The adsorbate's atoms vibrate harmonically on a rigid slab, with imaginary modes and those under 50 cm⁻¹ raised to that, which understates the entropy of what is loosely bound.", "°C": [200, 300, 400], "forward": {"rev-vdW-DF2_zero_point_change_to_the_top_eV": -0.18, "rev-vdW-DF2_prefactor_over_the_top_at_300_°C_per_s": "2.2e+13", "log10_rate_constant_per_s": {"rev-vdW-DF2": [6.4, 7.7, 8.6], "r²SCAN+rVV10": [5.6, 7.0, 8.0], "optB88-vdW": [6.3, 7.6, 8.5], "RPBE": [7.2, 8.4, 9.1], "range": [1.6, 1.4, 1.1], "range_without_RPBE": [0.8, 0.7, 0.6]}}, "backward": {"rev-vdW-DF2_zero_point_change_to_the_top_eV": -0.07, "rev-vdW-DF2_prefactor_over_the_top_at_300_°C_per_s": "7.2e+13", "log10_rate_constant_per_s": {"rev-vdW-DF2": [-1.1, 1.6, 3.4], "r²SCAN+rVV10": [-2.3, 0.6, 2.6], "optB88-vdW": [-2.2, 0.6, 2.7], "RPBE": [0.7, 3.1, 4.8], "range": [3.0, 2.5, 2.2], "range_without_RPBE": [1.2, 1.0, 0.8]}}}, "in_rev-vdW-DF2": {"apart": {"CHOH*": "C to 2 Si", "HCO*": "C to 2 Si; O to 1 Si", "H*": "H to 1 Si"}, "along_the_path": {"before": {"eV_against_the_top_on_the_structures_mesh": -0.82, "parting_O3–H4_Å": 0.98, "bonded": "C to 2 Si"}, "top": {"eV_against_the_top_on_the_structures_mesh": 0.0, "parting_O3–H4_Å": 1.32, "bonded": "C to 1 Si; H to 1 W"}, "after": {"eV_against_the_top_on_the_structures_mesh": -0.64, "parting_O3–H4_Å": 2.47, "bonded": "C to 1 Si; H to 1 W"}}, "at_the_top": {"bonds_to_the_slab_Å": {"C1–Si(s)": [1.88], "H4–W(s)": [2.12]}, "own_bonds_Å": {"C1–H2": 1.1, "C1–O3": 1.27}, "bader_charge_e": -0.63, "bader_charges_e": {"C1": 0.15, "H2": 0.07, "O3": -1.02, "H4": 0.17}, "work_function_eV": {"clean": 4.63, "with_it": 4.48}, "d_band_centre_of_the_bonded_atoms_when_clean_eV": -0.31, "largest_move_of_a_slab_atom_Å": 0.12, "wavenumbers_cm-1": "1326i 45 168 255 371 589 734 863 1164 1245 1455 2974", "structure_Å": "C1 0.00 0.00 1.78; H2 -0.28 -0.72 2.57; O3 0.94 0.81 2.04; H4 1.04 1.42 0.88; Si(s) -0.64 0.14 0.02; W(s) 0.82 1.86 -1.18"}}, "doubts": ["Some of these results are doubtful; see the notes after them."], "notes_on_the_results": {"doubts": ["CHOH* moves distant atoms of the slab by up to 0.43 Å, so its energy may include a change of the face itself."]}, "run_times": ["a search for a fragment's poses with the learned potential PET-MAD (88 atoms): 154 s on 16 vCPUs (AMD EPYC).", "a search for a step's saddles with the learned potential PET-MAD (88 atoms): 1,066 s on 16 vCPUs (AMD EPYC).", "rev-vdW-DF2 search for a saddle and its ends in our DFT code, with the learned potential PET-MAD choosing the steps, 2 runs (88 atoms): 331 to 893 s each on 16 vCPUs (AMD EPYC).", "rev-vdW-DF2 relaxation of a slab in our DFT code (84 atoms): 26 s on 16 vCPUs (AMD EPYC).", "rev-vdW-DF2 single point on a slab in our DFT code, with a search for lower electronic states, 3 runs (84 to 88 atoms): 16 to 252 s each on 16 vCPUs (AMD EPYC).", "r²SCAN+rVV10 single point on a slab in our DFT code, with a search for lower electronic states, 2 runs (84 to 88 atoms): 82 to 137 s each on 16 vCPUs (AMD EPYC).", "optB88-vdW single point on a slab in our DFT code, with a search for lower electronic states, 2 runs (84 to 88 atoms): 29 to 49 s each on 16 vCPUs (AMD EPYC).", "RPBE single point on a slab in our DFT code, with a search for lower electronic states, 2 runs (84 to 88 atoms): 19 to 37 s each on 16 vCPUs (AMD EPYC).", "searches for saddles and their ends with a learned potential, and not DFT (88 atoms): 24 s on one shared H100.", "rev-vdW-DF2 force constants of an adsorbate by finite differences in our DFT code (88 atoms): 286 s on 16 vCPUs (AMD EPYC)."]}